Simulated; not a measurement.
{"formula": "V3CAs", "space_group": "Cmcm", "property": "optical response and colour of a metal", "method": {"name": "r²SCAN", "program": "dft", "known_error": "In our tests on 21 metals, its reflectance near 633 nm missed the measured one by 4 percentage points in the median, but by 19 to 28 in copper, TiN and AuAl₂, and in an earlier test by 38 in VN."}, "notes": ["The spectrum is that of independent particles, without local fields or spin–orbit coupling. The free electrons' damping isn't calculated, but taken as 0.1 eV. The transitions between bands are smeared by 0.1 eV, and their lifetimes, which would smooth peaks and dips, are left out.", "A reflectance is a flat surface's at normal incidence, and the colour is that of its mirror reflection in daylight. They and ε are means over polarisations. The film is free-standing and has that mean ε, and the sunlight is AM1.5G. The sphere is far smaller than the wavelength, and a value for a range is a mean over photon energy.", "The lowest plasmon is taken as the first energy at which ε₁ rises through zero with an ε₂ under 2, or under 5 if that zero is sharp. The strongest peak of energy loss can lie far higher. Over 8 eV ε₁ often grazes zero, so the plasmon can be many eV wide, and another zero could have counted. Its energy hasn't been tested against measurement."], "values": {"unscreened_plasma_energy_of_free_electrons_eV": 3.48, "least_unscreened_plasma_energy_over_polarisations_eV": 3.02, "polarisation_of_plasmon_and_onset": "along c", "lowest_plasmon_eV": 21.65, "interband_onset_eV": null, "reflectance_percent": {"450 nm": 49, "550 nm": 57, "633 nm": 59, "650 nm": 60}, "permittivity_at_633_nm": {"ε1": -3.0, "ε2": 25}, "interband_ε2": {"0.5 eV": 63, "0.75 eV": 59, "1 eV": 46, "1.25 eV": 29, "1.5 eV": 30, "2 eV": 24, "3 eV": 12, "5 eV": 13}, "plasmonic_quality_−ε1/ε2_at_633_nm": 0.12, "colour_CIELAB": {"L*": 80, "a*": 1, "b*": 7, "C*": 7}, "sunlight_absorbed_by_an_opaque_piece_percent": 41, "daylight_through_a_10_nm_film_percent": 22, "width_of_hyperbolic_range_eV": 0.0, "absorption_of_a_small_sphere_in_water_um2_per_um3": {"400 to 700 nm": 16, "700 to 1350 nm": 4.3}, "mean_interband_ε2_from_800_to_2500_nm": 44}, "structure": {"cell": {"a": 3.131, "b": 10.025, "c": 7.634}, "sites": [["V", "4c", 0, 0.0453, 0.25], ["V", "8f", 0, 0.3732, 0.052], ["C", "4a", 0, 0, 0], ["As", "4c", 0, 0.7418, 0.25]], "relaxed_in": "r²SCAN", "starting_structure": "a measured one from the Crystallography Open Database"}, "ground_state": {"method": "r²SCAN", "program": "dft", "energy_above_hull_meV_per_atom": 23, "magnetic_order": "none"}, "notes_on_the_results": {"notes": ["The DFT code found the electrons' ground state again for the spectrum, with its own PAW datasets, at the structure that an earlier build had relaxed. The spectrum's ε₁ includes, at each photon energy, the part from the empty bands above those that are summed, and from the atoms' cores where their datasets allow that.", "The free electrons' plasma energy is 3.48 eV (3.6 along a, 3.0 along b and 3.7 along c). The plasmon is given for light polarised along c, where the crystal conducts best. That polarisation's ε₁ first rises through zero at 0.62 eV, but with an ε₂ of 58 that is too damped to count as a plasmon. The lowest zero that is sharp, or has little loss, is the plasmon at 21.65 eV.", "Up to 8 eV, the mean ε₂ of the transitions between bands has a local peak of 14 at 4.6 eV. For light polarised along c, the ε₂ of the transitions between bands is already over 1 at 0.3 eV, the lowest energy that is looked at, so no onset is given. A clear window, in which it stays under 1 just above the plasmon, is looked for only where the plasmon lies under 5 eV.", "At 633 nm, depending on the polarisation, it reflects 57% along a, 61% along b and 60% along c, a contrast of 4 points.", "The absorption of a small sphere of it in water has no strong, clear peak between 0.5 and 5 eV, but rises to 37 μm² per μm³ by 5 eV. The sphere's plasmon needs ε₁ near −3.5 and a small ε₂.", "From 5.09 eV to 5.78 eV, ε₁ is negative for one polarisation and positive for another, and that is the widest of several such stretches. But to count as hyperbolic it has to be larger in size than ε₂ in both, and no such range is 0.05 eV wide. Within that stretch it comes nearest at 5.60 eV, where ε is 1.4 + 12i along a, 0.43 + 11i along b and −2.5 + 9.7i along c."]}, "run_times": {"this_property": ["r²SCAN single point with independent-particle optics (10 atoms, 576 k-points, 71 empty bands, k·p interpolation between 288 of the k-points): 69 s on 16 vCPUs (Intel Xeon)."]}}